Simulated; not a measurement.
{"formula": "MnFeRhSi", "space_group": "F-43m", "property": "magnetic moments under pressure", "method": {"name": "r²SCAN, from cells of slightly less and more volume with the shape and atoms relaxed, at 0 K", "program": "dft", "known_error": "In our tests of r²SCAN on three strongly magnetic metals, the net moment's fall with pressure was within 12% of the measured one in two of them, but three times too small in YFe₂, and in 29 crystals whose d ln m/d ln V was 1 or more, another meta-GGA found no magnetic order in half, and typically differed by a factor of two in the rest."}, "notes": ["The remaining notes are on the crystal's structure and ground state.", "r²SCAN puts the magnetic metals Cr, Fe and Co too low in energy beside many of their compounds, so one that has been made can seem unstable, most of all where that element is among its competing phases.", "r²SCAN can give a metal moments that are too large, or that the real one lacks, and can choose the wrong order."], "caution": "The crystal's structure or ground state is in some doubt; see the notes after the results.", "structure": {"cell": {"a": 5.8}, "sites": [["Mn", "4a", 0, 0, 0], ["Fe", "4c", 0.25, 0.25, 0.25], ["Rh", "4d", 0.75, 0.75, 0.75], ["Si", "4b", 0.5, 0.5, 0.5]], "relaxed_in": "r²SCAN", "starting_structure": "a calculated one from the Open Quantum Materials Database"}, "values": {"log_moment_slope_with_log_volume": 1.59, "hydrostatic_bulk_modulus_GPa": 179}, "ground_state": {"method": "r²SCAN", "program": "dft", "energy_above_hull_meV_per_atom": 120, "magnetic_order": "antiferromagnetic"}, "notes_on_the_results": {"notes": ["With 2% less and more volume (steps of 0.02 in ln V), and the shape and atoms relaxed, in the same magnetic order, the pressure changes by +3.73 and −3.42 GPa, which is a bulk modulus of 179 GPa.", "The integral of the spin density's size, which is 1.39 μB per atom, changes by −3.44% when squeezed and by +2.90% when stretched, so d ln m/d ln V is 1.59.", "The remaining notes are on the crystal's structure and ground state.", "In its magnetic order, a distortion strains the crystal by up to 0.8% and shifts atoms by up to 0.09 Å, which is averaged out in the structure that is given."]}, "run_times": {"this_property": ["r²SCAN relaxation in a fixed cell, 5 runs (16 atoms, 432 k-points, spin-polarised): from 28 s (2 steps) to 2.0 min (6 steps) on 16 vCPUs, summing to 7.5 min."]}}